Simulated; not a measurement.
{"formula": "AgI2", "space_group": "P-1", "property": "spin–orbit splittings at the band edges", "method": {"name": "r²SCAN with spin–orbit coupling", "program": "dft", "known_error": "In our tests on 11 semiconductors with no atom heavier than tellurium, r²SCAN's split-off energies were typically 5% under the measured ones (in Carrier and Wei, arXiv:cond-mat/0403409), while its gaps are usually too narrow, and its spin splittings have had only one test against measurement (Sakano et al., arXiv:1205.3005)."}, "notes": ["The bands, and so the gap, were made self-consistent with spin–orbit coupling, with no atom moved.", "The crystal has an inversion, which with time reversal keeps every level twofold, so no band's spins are split.", "Coordinates of k are in the reciprocal axes of the conventional cell."], "caution": "The crystal's structure or ground state is in some doubt; see the notes after the results.", "values": {"r²SCAN_gap_without_the_coupling_eV": 1.01, "r²SCAN_gap_with_the_coupling_eV": 0.95, "valence_top_at": "zone-boundary point k = (0, 0.5, −0.5)", "conduction_bottom_at": "zone-boundary point k = (0.5, 0, −0.5)", "valence_spin_splitting_meV": 0, "valence_spin_splitting_coefficient_α_eV_Å": 0, "conduction_spin_splitting_meV": 0, "conduction_spin_splitting_coefficient_α_eV_Å": 0}, "structure": {"cell": {"a": 4.574, "b": 5.346, "c": 9.126, "alpha": 100.61, "beta": 101.2, "gamma": 98.26}, "sites": [["Ag", "2i", 0.212, -0.0012, 0.1376], ["I", "2i", 0.2233, 0.6728, 0.8509], ["I", "2i", 0.2899, 0.7871, 0.3999]], "relaxed_in": "r²SCAN+rVV10", "starting_structure": "a calculated one from the Alexandria database"}, "ground_state": {"method": "r²SCAN+rVV10", "program": "dft", "energy_above_hull_meV_per_atom": 10, "magnetic_order": "none"}, "notes_on_the_results": {"notes": ["Without the coupling, neither edge is a threefold level that lies clear of the other bands, so no split-off energy is given.", "The remaining notes are on the crystal's structure and ground state.", "At its size, the gap in r²SCAN+rVV10 is typically 20 to 40% too narrow, by our tests, and can be under half the real one."]}, "run_times": {"this_property": ["r²SCAN single point, 2 runs (6 atoms): 9 s (48 k-points) and 29 s (196 k-points) on 4 vCPUs (AMD EPYC).", "r²SCAN single point with band energies (6 atoms, 48 k-points, bands at 171 k-points): 9 s on 16 vCPUs (AMD EPYC).", "r²SCAN single point with band energies, 2 runs (6 atoms, 48 k-points): 12 s (bands at 15 k-points) and 14 s (bands at 54 k-points) on 4 vCPUs (AMD EPYC).", "r²SCAN+SOC single point with band energies (6 atoms, 48 k-points, with a search for the band edges over many further k-points): 12 s on 16 vCPUs (AMD EPYC).", "Together these used 9.9 vCPU-minutes."]}}